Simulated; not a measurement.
{"formula": "Ba2AlNbS6", "space_group": "R-3m", "property": "elastic stiffness", "method": {"name": "r²SCAN, from the stresses under small strains with the atoms relaxed, at 0 K", "program": "dft", "known_error": "In our tests of r²SCAN on semiconductors and insulators without moments, the bulk modulus was typically 6% from the measured one (167 crystals), and the shear modulus 4%, mostly too high (57). The strained cells have tetrahedra with Blöchl's correction."}, "caution": "Some of these results are doubtful; see the notes after them.", "values": {"bulk_modulus_GPa": null, "shear_modulus_GPa": null, "young_modulus_GPa": null, "poisson_ratio": null, "elastically_stable": null, "elastic_constants_GPa": null, "density_g_per_cm3": 4.22}, "structure": {"cell": {"a": 6.845, "c": 34.126}, "sites": [["Ba", "6c", 0, 0, 0.1239], ["Ba", "6c", 0, 0, 0.2922], ["Al", "3a", 0, 0, 0], ["Al", "3b", 0, 0, 0.5], ["Nb", "6c", 0, 0, 0.414], ["S", "18h", 0.1638, 0.8362, 0.0405], ["S", "18h", 0.1635, 0.8365, 0.4583]], "relaxed_in": "r²SCAN", "starting_structure": "a calculated one from the Alexandria database"}, "ground_state": {"method": "r²SCAN", "program": "dft", "energy_above_hull_meV_per_atom": 87, "magnetic_order": "none"}, "notes_on_the_results": {"notes": ["A strain of about 1% moves atoms by up to 0.59 Å, too far for the stresses to be taken as linear in it, so there are no reliable elastic constants. The crystal is very soft along that motion, or unstable. Atoms of the site S1, counting that element's sites in the structure's order, move furthest, one of them roughly along [2−2−1], under the strain ε₁ = −0.2%, ε₂ = −0.8%, ε₆ = −0.9% (x along a and y in the plane of a and b).", "A linear fit to the stresses all the same gives, in GPa, C₁₁ = 97.5, C₁₂ = 40.7, C₁₃ = 36.4, C₃₃ = 143, C₄₄ = −21.2, C₁₄ = 15.1 (atoms relaxed under strains of about 1%, x along a and y in the plane of a and b). By those the crystal would be mechanically unstable, but such a fit can't show that it is. These numbers may be far off, and don't count as results.", "The remaining notes are on the crystal's structure and ground state.", "In r²SCAN, a gap as narrow as this crystal's is often half the real one, or less."]}, "run_times": {"this_property": ["r²SCAN relaxation in a fixed cell for the elastic constants, 4 runs (20 atoms, 10×10×10 k-mesh): from 72 s to 2.2 min (both of those: 11 steps) on 16 vCPUs (AMD EPYC), summing to 7.2 min."]}}